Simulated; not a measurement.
{"formula": "Y7Ni2Se2", "space_group": "Imm2", "property": "electric field gradients and quadrupole couplings", "method": {"name": "r²SCAN", "program": "our DFT code", "known_error": "These runs use our DFT code's usual PAW data, as the ground state did."}, "notes": ["The gradients are for atoms at rest. Vzz is the tensor's principal value of largest size. A coupling is the size of eQVzz/h, for the isotope's tabulated quadrupole moment Q (Stone, IAEA, INDC(NDS)-0833, 2021). A site's number counts its element's sites in the structure's order.", "The gradients are those of the magnetic state, whose order, uneven filling of the orbitals or slight distortion can give a site a gradient or an asymmetry that the structure's symmetry forbids. Where it makes a site's atoms differ, the largest is given. An NQR line leaves out the hyperfine field of that order, which would split it."], "caution": "Some of these results are doubtful; see the notes after them.", "values": {"sites": {"Y1": {"Vzz_1e21_V_per_m2": 6.92, "asymmetry": 0.55}, "Y2": {"Vzz_1e21_V_per_m2": 3.98, "asymmetry": 0.84}, "Y3": {"Vzz_1e21_V_per_m2": 5.54, "asymmetry": 0.43}, "Y4": {"Vzz_1e21_V_per_m2": 1.18, "asymmetry": 0.93}, "Ni": {"Vzz_1e21_V_per_m2": 5.08, "asymmetry": 0.36, "Vzz_axis": "along a", "isotope": "61Ni", "quadrupole_coupling_size_MHz": 19.9, "highest_NQR_line_MHz": 10.2}, "Se1": {"Vzz_1e21_V_per_m2": -7.03, "asymmetry": 0.51}, "Se2": {"Vzz_1e21_V_per_m2": -2.66, "asymmetry": 0.79}}}, "structure": {"cell": {"a": 3.803, "b": 15.174, "c": 9.437}, "sites": [["Y", "2a", 0, 0, 0], ["Y", "4d", 0, 0.1231, 0.4051], ["Y", "4d", 0, 0.313, 0.6065], ["Y", "4d", 0, 0.3622, 0.2558], ["Ni", "4d", 0, 0.2412, 0.9117], ["Se", "2a", 0, 0, 0.6533], ["Se", "2b", 0, 0.5, 0.7508]], "relaxed_in": "r²SCAN", "starting_structure": "a calculated one from the Open Quantum Materials Database"}, "ground_state": {"method": "r²SCAN", "program": "our DFT code", "energy_above_hull_meV_per_atom": 29, "magnetic_order": "ferromagnetic", "kind_of_order_is_decided_in_this_method": false}, "notes_on_the_results": {"notes": ["By Löwdin's projections in our DFT code, Ni's d orbitals hold 8.84 electrons, and dxy + dx²−y² − (dxz + dyz)/2 − dz² is +0.03, with z along the axis of Vzz. These counts move charge from anions to cations, so they compare only between sites with like neighbours, and to about 0.03 electron. A positive imbalance makes Vzz more positive, but uneven p orbitals, which aren't counted, often outweigh it.", "The gradient at Ni is less sure than the known error says. In our repeats of gradients over 0.3 × 10²¹ V/m² that passed our other checks, our DFT code's and VASP's sizes differed by over a quarter at 17 of 48 sites of Ni, against 4% of the sites of most other elements.", "At Y1, Y2, Y3, Y4, Se1 and Se2, a coarser mesh of k-points may change the gradient by up to a quarter, or by 0.04 × 10²¹ V/m² where it is small.", "Where the asymmetry is near 1, Vzz's sign and axis say little.", "The remaining notes are on the crystal's structure and ground state.", "The magnetic order is undecided, since the lowest states are too close to rank with confidence. DFT often gives a metal weak moments that the real one lacks, so this one's may not be real."]}, "run_times": {"this_property": ["Our DFT code, r²SCAN single point with electric field gradients (11 atoms, 864 k-points, spin-polarised): 6.1 min on 16 vCPUs (Intel Xeon).", "Our DFT code, r²SCAN single point with electric field gradients on a coarser k-mesh as a check (11 atoms, 320 k-points, spin-polarised): 7.2 min on 4 vCPUs (Intel Xeon).", "Our DFT code, r²SCAN single point, 2 runs (11 atoms, 320 k-points, spin-polarised): 1.7 to 3.0 min each on 16 vCPUs (AMD EPYC).", "Together these used 3.4 vCPU-hours."]}}